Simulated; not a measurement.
{"formula": "SrPb2Br6", "space_group": "C2/m", "property": "refractive index and optical absorption", "method": {"name": "r²SCAN+rVV10 by independent particles, moved to HSE06's gap, without excitons, local fields, phonons or spin–orbit coupling", "program": "dft", "known_error": "In our tests on 54 crystals with direct gaps over 1.2 eV, it missed the refractive index measured below the gap by 3% on average, while Abbe numbers were about a quarter too high, and absorption near the edge was often only half the measured."}, "notes": ["If p, d or f levels of Pb form a band edge, spin–orbit coupling mixes them, which can brighten a weak or forbidden transition, though not one that parity forbids, and can shrink the spread between polarisations.", "The onsets share the error of HSE06's gap. In our tests on 56 compounds of Tl, Pb or Bi, HSE06 without spin–orbit coupling missed the measured gap by 0.5 eV on average, and was usually too wide.", "If this is a halide perovskite, its gap with the coupling is far too narrow: in our tests by 0.5 eV with germanium, and in static cubic cells by 1.1 to 2.1 with tin and 1.5 with lead.", "Coordinates of k are in the reciprocal axes of the conventional cell.", "The remaining notes are on the crystal's structure and ground state.", "Without spin–orbit coupling, the gap in r²SCAN+rVV10 of a halide of Tl or Pb is typically about 10% too narrow.", "With spin–orbit coupling a gap in r²SCAN+rVV10 is usually too narrow, so it needn't be nearer the real one than the gap without."], "caution": "Some of these results are doubtful; see the notes after them.", "values": {"refractive_index_at_long_wavelengths": 2.06, "electronic_permittivity": 4.24, "refractive_index_at_589_nm": 2.14, "refractive_index_at_589_nm_by_polarisation": {"at 44° from a": 2.11, "at 42° from c": 2.15, "along b": 2.16}, "birefringence_at_long_wavelengths": 0.039, "birefringence_at_589_nm": 0.043, "abbe_number": 18, "onset_of_direct_absorption_at_1_per_μm_eV": 4.11, "onset_above_band_gap_eV": 0.19, "onset_of_direct_absorption_at_10_per_μm_eV": 4.64, "direct_absorption_at_589_nm_per_μm": 0, "efficiency_of_an_ideal_solar_cell_0.5_μm_thick_by_direct_absorption_percent": 0.0}, "structure": {"cell": {"a": 17.854, "b": 4.531, "c": 7.722, "beta": 87.38}, "sites": [["Sr", "2a", 0, 0, 0], ["Pb", "4i", 0.3517, 0, 0.5938], ["Br", "4i", 0.1577, 0, 0.143], ["Br", "4i", 0.1878, 0, 0.656], ["Br", "4i", 0.52, 0, 0.7382]], "relaxed_in": "r²SCAN+rVV10", "starting_structure": "a calculated one from the Alexandria database"}, "ground_state": {"method": "r²SCAN+rVV10", "program": "dft", "energy_above_hull_meV_per_atom": 30, "magnetic_order": "none"}, "notes_on_the_results": {"notes": ["Every transition is moved up by 0.49 eV, which makes the least direct gap 4.04 eV, as in HSE06. The band gap in HSE06 is 3.93 eV, and without phonons nothing is absorbed between the two.", "The transition across r²SCAN+rVV10's least direct gap, at the zone-boundary point k = (0, 0, 0.5), is forbidden or nearly so: its Kane energy 2|p|²/m is under 0.01 eV. The first transition at that point whose mean Kane energy is 1 eV or more lies 0.03 eV higher.", "Some polarisation reaches 1 per μm at 4.08 eV, and at 4.56 eV all of them do, a spread of 0.48 eV. The first polarisation lies at 15° from c and the last along b, 90° apart.", "Up to 11 eV, the mean ε₂, smoothed by 0.1 eV, has a peak of 10 at 5.9 eV.", "Spin–orbit coupling, which is left out, narrows the least direct gap by 0.59 eV, and may move the onsets by as much.", "The remaining notes are on the crystal's structure and ground state.", "The crystal's relaxation moved far from the starting structure.", "The crystal's strongest bonds, judged by their lengths, formed layers before its relaxation, and now form a three-dimensional network."]}, "run_times": {"this_property": ["HSE06 single point with band energies (9 atoms, 25 k-points, bands at 6 k-points): 18 s on 16 vCPUs (Intel Xeon).", "r²SCAN+rVV10 single point with independent-particle optics (9 atoms, 60 k-points, 30-point k-mesh for the optics, 99 bands, k·p interpolation between the k-points): 38 s on 4 vCPUs (Intel Xeon).", "r²SCAN+rVV10 single point with independent-particle optics (9 atoms, 60 k-points, 1 k-point for the optics, 31 empty bands): 25 s on 4 vCPUs (Intel Xeon).", "Together these used 9.0 vCPU-minutes."]}}